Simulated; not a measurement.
{"formula": "BaSr2Au6", "space_group": "P6/mmm", "property": "relaxed structure and formation energy", "method": {"name": "r²SCAN", "program": "our DFT code", "known_error": "On alloys and other crystals with few anions or none in our tests, it missed measured formation enthalpies by 0.05 eV per atom and volumes by 1.5% on average. Its competing phases and elements may have used any of our builds. Put on one zero, their energies agreed within 0.13 meV per atom in nine of ten, but about one magnetic run in fifty ended in another state."}, "notes": ["A learned potential took the relaxation's first steps, and DFT finished it. No distortion of lower symmetry was looked for, except any that an order of spins or orbitals brings, so the crystal may be unstable against one.", "The values with spin–orbit coupling rest on a further run, with no atom moved. All the others leave it out. In our tests on six compounds, our DFT code and VASP differed by 0.01 eV per atom on average in the coupling's effect on the formation energy.", "The hull is built from a list of measured and predicted phases of these elements, in the same method. Most of those were relaxed by a learned potential and then loosely by DFT, which in a few left the potential's cell as it was.", "In our tests the cohesive energies of 22 transition metals missed by 0.4 eV per atom on average, and a compound carries its elements' errors in proportion.", "The states at the Fermi level are averaged over about 0.1 eV.", "The formation energy is relative to bcc Ba, fcc Sr (ferromagnetic in r²SCAN, unlike the real metal; the moments lower that metal by about 8 meV per Sr atom) and fcc Au.", "Our list of phases has no other structure of this formula, so none was compared."], "values": {"formation_energy_eV_per_atom": -0.791, "energy_above_hull_meV_per_atom": 10, "cohesive_energy_eV_per_atom": 3.7, "band_gap_eV": 0.0, "states_at_fermi_level_per_eV_per_atom": 0.3, "unenhanced_sommerfeld_coefficient_mJ_per_K2_per_mol_of_atoms": 0.7, "density_g_per_cm3": 10.39, "volume_Å3_per_atom": 26.53, "magnetic_order": "none", "formation_energy_with_spin_orbit_eV_per_atom": -0.777, "band_gap_with_spin_orbit_eV": 0.0, "states_at_fermi_level_with_spin_orbit_per_eV_per_atom": 0.32, "dimensions_of_bonding": 3, "is_polar": false, "nearest_neighbours_Å": {"Au–Au": 2.72, "Sr–Au": 3.41, "Ba–Au": 3.43}, "neighbours": {"Ba": "12 Au at 3.43 Å and 2 Ba at 4.04 Å", "Sr": "12 Au at 3.41 Å and 2 Sr at 4.04 Å", "Au": "3 Au (1 at 2.72 and 2 at 2.77 Å), 4 Sr at 3.41 Å and 2 Ba at 3.43 Å"}, "lowest_mixture_of_other_formulas": [{"formula": "SrAu2", "space_group": "Imma", "share_of_atoms": 0.667, "formation_energy_eV_per_atom": -0.793, "structure_is_from": "the Materials Project"}, {"formula": "BaAu2", "space_group": "P6/mmm", "share_of_atoms": 0.333, "formation_energy_eV_per_atom": -0.816, "structure_is_from": "the Materials Project"}], "energy_above_that_mixture_meV_per_atom": 10}, "structure": {"cell": {"a": 8.265, "c": 4.037}, "sites": [["Ba", "1a", 0, 0, 0], ["Sr", "2c", "1/3", "2/3", 0], ["Au", "6k", 0.3353, 0, 0.5]], "relaxed_in": "r²SCAN", "before_relaxation": {"source": "a calculated one from the Alexandria database", "space_group": "P6/mmm", "cell": {"a": 8.41, "c": 3.987}, "sites": [["Ba", "1a", 0, 0, 0], ["Sr", "2c", "1/3", "2/3", 0], ["Au", "6k", 0.3359, 0, 0.5]]}}, "notes_on_the_results": {"notes": ["The relaxed crystal is itself among the listed phases, one from Alexandria.", "No lower state came from starting with parallel spins.", "Its electrons could fill whole bands, but these overlap the next by at least 1.35 eV."]}, "run_times": {"relaxation_and_ground_state": ["The learned potential PET-MAD, first guess at the structure, which DFT may not use (9 atoms): 13 s on 4 vCPUs (AMD EPYC).", "Our DFT code, r²SCAN single point, 5 runs (9 atoms): from 10 s (225 k-points, light settings) to 19 s (225 k-points, spin-polarised, light settings) on 4 vCPUs (AMD EPYC), summing to 77 s.", "Our DFT code, r²SCAN relaxation (9 atoms, 225 k-points, 5 steps): 22 s on 4 vCPUs (AMD EPYC).", "Our DFT code, r²SCAN single point with band energies (9 atoms, 250 k-points, bands at 98 k-points): 12 s on 16 vCPUs (AMD EPYC).", "Our DFT code, r²SCAN single point with density of states (9 atoms, 112 k-points, 896-point k-mesh for the density of states): 25 s on 4 vCPUs (AMD EPYC).", "Our DFT code, r²SCAN+SOC single point with density of states (9 atoms, 112 k-points, 896-point k-mesh for the density of states): 22 s on 16 vCPUs (AMD EPYC).", "Together these used 18 vCPU-minutes."]}}